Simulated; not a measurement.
{"material": "amorphous Si₉₂Zr₈ oxynitride with 84% N", "nominal_atomic_percent": {"N": 49.12, "O": 9.36, "Si": 38.2, "Zr": 3.32}, "how_its_cells_were_made": "The learned potential PET-MAD-S 1.6 cooled 6 melts of about 100 atoms (starting temperature 3500 to 4300 K) at 78 to 94 K/ps, with its pressure corrected to DFT's, to 45% of their starting temperature, and then to 300 K in a few ps. VASP, in r²SCAN+rVV10 without spin, then relaxed each glass's atoms and volume at 0 K. Springs kept the hot anions from pairing. So fast a quench leaves more disorder than a real glass has, and the composition may really crystallise or unmix.", "cell": "Number 2 of 6. One cell's values scatter about the glass's.", "atoms_in_the_cell": {"N": 48, "O": 10, "Si": 37, "Zr": 4}, "structure": {"method": "A learned potential's quench, last relaxed in r²SCAN+rVV10 by our DFT code.", "cubic_cell_side_angstrom": 10.599, "positions_angstrom": {"N": [[3.31, 5.06, 6.77], [5.74, 10.46, 7.98], [6.58, 6.45, 0.15], [3.64, 7.83, 7.27], [5.68, 4.92, 2.43], [3.69, 6.66, 9.76], [0.54, 5.79, 6.78], [4.32, 2.67, 5.24], [6.84, 2.91, 4.28], [1.85, 3.09, 7.15], [8.46, 3.54, 2.66], [1.5, 5.07, 9.2], [3.66, 9.65, 2.13], [6.06, 2.79, 1.38], [10.21, 5.13, 0.76], [0.5, 0.72, 5.98], [2.18, 5.11, 1.29], [9.9, 7.59, 4.34], [10.18, 0.29, 10.44], [9.76, 3.48, 5.03], [4.45, 8.64, 4.71], [4.34, 4.43, 10.47], [7.83, 0.83, 1.25], [10.02, 8.04, 7.11], [9.1, 8.09, 9.63], [2.52, 1.03, 3.79], [0.49, 3.06, 2.47], [6.69, 9.21, 10.54], [8.75, 8.88, 2.01], [1.03, 9.77, 3.49], [0.83, 7.59, 1.92], [7.19, 7.92, 8.05], [9.77, 2.0, 7.54], [6.33, 9.96, 2.83], [8.66, 0.91, 4.59], [3.43, 2.94, 2.14], [3.84, 9.33, 9.71], [7.39, 1.44, 9.53], [1.35, 2.81, 10.51], [2.14, 3.65, 4.54], [5.64, 5.69, 8.22], [9.38, 2.91, 0.08], [5.0, 0.64, 0.09], [2.03, 0.25, 0.8], [6.05, 0.37, 5.33], [6.98, 2.36, 6.91], [8.37, 10.37, 7.27], [1.68, 7.6, 5.01]], "O": [[9.7, 4.56, 8.7], [0.45, 5.43, 3.39], [7.57, 6.72, 2.96], [7.63, 8.89, 4.72], [5.75, 6.73, 6.07], [8.14, 5.64, 6.79], [1.49, 0.88, 8.66], [5.21, 7.59, 2.24], [1.42, 7.98, 9.28], [2.57, 9.94, 5.97]], "Si": [[1.09, 1.12, 10.24], [8.77, 8.79, 7.89], [8.56, 2.62, 4.14], [2.82, 5.31, 10.32], [6.42, 1.5, 0.41], [0.03, 4.0, 9.98], [1.59, 0.08, 4.89], [5.96, 2.11, 5.52], [8.83, 1.33, 10.51], [0.79, 8.08, 3.58], [7.09, 0.95, 7.92], [5.22, 5.8, 9.85], [3.23, 2.54, 3.81], [3.05, 3.56, 5.98], [4.89, 8.96, 3.08], [6.86, 6.4, 7.28], [7.37, 7.8, 9.88], [1.72, 4.79, 7.5], [4.44, 6.26, 7.08], [1.88, 3.37, 1.47], [6.29, 6.44, 1.97], [7.24, 10.49, 4.24], [3.05, 8.41, 5.65], [9.68, 3.65, 1.55], [3.05, 8.03, 8.99], [5.42, 10.01, 9.56], [0.76, 5.89, 1.83], [2.24, 10.52, 2.52], [0.86, 1.7, 7.38], [4.72, 3.82, 1.4], [0.17, 7.18, 5.82], [0.53, 3.9, 4.02], [7.37, 9.82, 1.47], [6.77, 3.6, 2.71], [3.65, 10.27, 0.54], [8.47, 7.97, 3.51], [9.41, 0.79, 6.24]], "Zr": [[10.52, 6.63, 8.65], [10.33, 8.95, 0.64], [5.83, 9.18, 6.32], [8.78, 3.69, 6.95]]}}, "density": {"method": "The volume that VASP's r²SCAN+rVV10 gave after the learned potential's quench.", "known_error": "It was 4% from the measured density (root mean square) in 45 oxide glasses and dense films.", "g_per_cm3": 3.12}, "thermal_conductivity": {"method": "Calculated by the harmonic theory of Allen and Feldman, in r²SCAN+rVV10 without spin, by our plane-wave PAW DFT code. That relaxed the cell's atoms again at its volume, to 0.003 eV/Å, and found its force constants by perturbation theory, at 500 eV and Γ. They were interpolated to 4×4×4 wavevectors, with the long-ranged forces of the Born charges. A mode's diffusivity sums its couplings to the others by the heat flux, and we gave that sum's delta function a Gaussian's standard deviation of 1.8 meV, which is four spacings of the lower half of the modes. The modes have Bose–Einstein statistics, and the structure is frozen at every temperature. Anharmonicity, the long free paths of sound waves, any electrons' heat and a film's interfaces are left out.", "known_error": "It usually reads low, and it failed its check on films. For about 55 bulk oxide glasses at room temperature, it gave a median 0.8 of the measured value, and 0.65 to 1.1 for eight in ten. About a quarter of those were measured as diffusivities, which we multiplied by our own heat capacities. For 19 oxide and nitride films the median was 0.8 too, but that range was 0.5 to 1.6, and it predicted the changes between one laboratory's films no better than assuming none. In–Zn and In–Ga–Zn oxides read 0.45 to 0.75, and no oxide of Hf or Zr could be checked. Other temperatures are nearly unchecked, and the cold values can be much lower still, as Si₃N₄'s was at 100 K.", "cautions": ["Some of these results are doubtful; see the notes after them."], "at_300_k_w_per_m_k": 1.12, "along_x_y_and_z_at_300_k_w_per_m_k": [1.21, 1.0, 1.16], "by_temperature_w_per_m_k": {"100 K": 0.42, "150 K": 0.665, "200 K": 0.859, "250 K": 1.01, "300 K": 1.12, "400 K": 1.28, "500 K": 1.38, "600 K": 1.44}, "notes_on_the_results": {"cautions": ["In this cell, halving or doubling the Gaussian changes the value at 100 K by 12%."]}}, "dielectric_response": {"method": "Perturbation theory in r²SCAN+rVV10 by our DFT code, on a shifted 2×2×2 mesh, with the ions' part from the harmonic modes at Γ. One soft mode can dominate that part in a cell.", "known_error": "These weren't themselves checked against measurements. In 356 oxide cells both constants were a median 2% above those of a method in VASP, whose static constant erred by about 25% against measured oxides. That one was 1.6 to 1.8 times too high for five of nine films with much La or Zr, and only 0.4 to 0.6 of the four highest measured constants, those of Nb₂O₅, SrTa₂O₆, LaLuO₃ and a bismuth borate.", "electronic_dielectric_constant": 3.95, "static_dielectric_constant": 8.45, "mean_born_charges_e": {"N": -2.43, "O": -2.09, "Si": 3.23, "Zr": 4.51}}, "run_times": ["r²SCAN+rVV10 relaxation, perturbation theory with a field and Allen–Feldman sums in our DFT code (99 atoms): 369 s on 16 vCPUs (AMD EPYC)."]}